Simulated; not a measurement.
{"title": "The residual resistivity of IrAl (CsCl type) with Ti on sites of Al, 11.8 for each 100 of all its sites, which is 24% of its Al sites", "composition, at.%": {"Ir": 50.0, "Al": 38.2, "Ti": 11.8}, "the perfect crystal": "IrAl (CsCl type), Pm-3m (221)", "series": ["The residual resistivity of IrAl (CsCl type) with Ti on sites of Al", "The residual resistivity of IrAl (CsCl type) with defects, about 12 for each 100 of all the crystal's sites", "The residual resistivity of aluminides with Ti on sites of Al, about 12 for each 100 of all the crystal's sites"], "method": "The Kubo–Greenwood formula, summed by our own script on the levels and velocities of plane-wave PAW DFT in VASP 6.6.1, in r²SCAN, PBEsol and LDA, all on structures that PBEsol relaxed at 400 eV on 2×2×2 k-points. Each method has one self-consistent run on each cell, on 8 other inequivalent k-points, at 400 eV, with a Gaussian smearing of 0.1 eV and the PBE PAW datasets Al, Ti_pv and Ir. The runs have no spin, and no moments were tried. A periodic cell conducts perfectly by itself, so each one's conductivity, as a mean over directions, was summed with an added scattering rate η of 0.1 to 0.5 eV (a Lorentzian's half width), and fitted to 1/(ρ + aη) + cη. The result is the cells' mean ρ, and the extrapolation is our own. The atoms are at rest, so it leaves out phonons, as well as grain boundaries, surfaces, spin–orbit coupling and localisation beyond the cell.", "structures found by": "Three supercells of different shapes each had 106 Ir and 106 Al sites. In each, 25 random Al atoms were replaced by Ti. Each cell was shaken and relaxed on the learned potential PET-MAD, and PBEsol then relaxed its atoms and its cell. The disorder is frozen in, and wasn't annealed. We didn't calculate whether the crystal would hold so much, or would hold it in this form, so a real film may instead have other defects, clusters or a second phase.", "our tests": "We compared about 680 of our results with about 3 defects for each 100 sites, in PBEsol, with the dilute limit by another method and program, which they needn't match exactly. In hosts with ample carriers, about 530 defects with no spin gave a median of 0.99 times that limit, with four fifths between 0.78 and 1.22 times, and all between 0.3 and 2.5. Another 70 weak scatterers, whose limit is under 5 µΩ·cm, gave 0.8 to 2.3 times, and 34 that were run with spin 0.2 to 1.9. In semimetals and other hosts with few carriers, 46 gave 0.1 to 3.3 times. That leaves out the cases that we call unresolved and ten whose guests lay in another place, and no larger amount was compared. The functionals share these errors, so their spread is no bound on them.", "lab check": "This method narrowly passed its lab check on crystals. r²SCAN (or PBEsol, for three with moments) was off by a factor of 1.32 on average, where our limit for passing is 1.35, against the measured residual resistivities of 21 crystals with 2 to 26% of vacancies or solutes. It gave 0.6 to 1.3 times the measured value, but 3.5 times for one nitride whose perfect crystal is unstable. It put in the right order all ten pairs that differ only in amount, and whose measured values differ by over 20%. None had interstitials or exchanged atoms, and none was of NiAl, TiN, Ru, Mo, Rh or Ir.", "doubts": ["Spin–orbit coupling, which these values lack, raised the resistivity of a lone defect of their sort by 33% in our other runs.", "Some of these results are doubtful; see the notes after them."], "results": {"r²SCAN": {"the residual resistivity, in µΩ·cm": 63.0, "the same from each cell alone, µΩ·cm": [69.8, 67.2, 52.0], "the same from η of 0.2 to 0.6 eV, µΩ·cm": 68.7, "the same for the perfect crystal, which should give zero, µΩ·cm": 1.2, "states at the Fermi level, per eV and atom": 0.25, "the perfect crystal's states there": 0.18}, "PBEsol": {"the residual resistivity, in µΩ·cm": 62.7, "the same from each cell alone, µΩ·cm": [68.9, 66.8, 52.4], "the same from η of 0.2 to 0.6 eV, µΩ·cm": 68.2, "the same for the perfect crystal, which should give zero, µΩ·cm": 2.0, "states at the Fermi level, per eV and atom": 0.27, "the perfect crystal's states there": 0.19}, "LDA": {"the residual resistivity, in µΩ·cm": 64.3, "the same from each cell alone, µΩ·cm": [70.7, 68.1, 54.0], "the same from η of 0.2 to 0.6 eV, µΩ·cm": 69.8, "the same for the perfect crystal, which should give zero, µΩ·cm": 2.2, "states at the Fermi level, per eV and atom": 0.27, "the perfect crystal's states there": 0.19}}, "the methods' range, as % of their mean": 3, "the resistivity over the number of defects for each 100 of all the sites, µΩ·cm": {"r²SCAN": 5.3, "PBEsol": 5.3, "LDA": 5.5}, "the relaxed cells, in PBEsol": {"density, g/cm³": 13.5, "the perfect crystal's density, g/cm³": 13.6, "swelling over the perfect crystal with as many sites, % by volume (unsure by 0.5 points or more)": 2.9, "the largest principal strain of any cell against the perfect crystal, at equal volumes, % (unsure by up to 2 points)": 6.6, "rms move of the atoms from their sites, Å": 0.05, "shortest and typical distance from an atom of the first element to the nearest of the second, Å": {"Ti–Ti": [2.92, 3.01], "Ti–Al": [2.85, 2.91], "Ti–Ir": [2.58, 2.61], "Al–Al": [2.85, 2.91], "Al–Ir": [2.57, 2.6], "Ir–Ir": [2.87, 2.91]}}, "the first cell": {"vectors, Å": [[-0.001, -12.865, 5.853], [2.923, -6.432, -11.704], [14.622, 3.217, 2.927]], "atoms, Å": [["Al", 4.4, -11.32, -7.38], ["Al", 4.39, -17.64, -4.33], ["Al", 4.39, -14.46, -4.37], ["Al", 4.41, -11.24, -1.45], ["Al", 4.41, -11.22, 1.47], ["Al", 4.38, -11.21, 4.41], ["Al", 4.4, -8.09, -4.41], ["Al", 4.39, -8.09, -1.47], ["Al", 4.37, -8.07, 1.44], ["Al", 4.38, -8.06, 4.39], ["Al", 4.36, -4.8, -7.29], ["Al", 4.37, -4.89, 1.45], ["Al", 7.3, -11.31, -7.34], ["Al", 4.39, -14.4, 1.49], ["Al", 4.39, -1.6, 1.48], ["Al", 7.32, -17.65, -4.37], ["Al", 7.29, -14.48, -4.35], ["Al", 7.33, -14.45, -1.43], ["Al", 7.35, -11.26, -4.41], ["Al", 7.34, -11.22, -1.46], ["Al", 7.35, -11.21, 1.47], ["Al", 7.33, -8.06, -7.37], ["Al", 7.31, -8.05, -1.47], ["Al", 7.31, -8.04, 1.46], ["Al", 7.3, -8.06, 4.39], ["Al", 7.28, -4.81, -7.29], ["Al", 7.28, -4.86, -1.45], ["Al", 7.31, -4.86, 1.45], ["Al", 7.33, -1.58, -1.44], ["Al", 10.23, -8.04, -7.36], ["Al", 10.25, -17.66, -4.36], ["Al", 10.24, -14.48, -1.41], ["Al", 10.24, -11.26, -4.39], ["Al", 10.26, -11.22, 1.46], ["Al", 10.26, -11.21, 4.37], ["Al", 10.23, -8.03, -4.43], ["Al", 10.23, -8.03, -1.47], ["Al", 10.23, -8.03, 1.44], ["Al", 10.22, -8.05, 4.38], ["Al", 13.16, -14.5, -4.34], ["Al", 10.24, -4.83, -7.32], ["Al", 10.24, -4.85, -4.39], ["Al", 10.22, -4.87, -1.47], ["Al", 10.21, -4.87, 1.45], ["Al", 10.22, -4.86, 4.4], ["Al", 10.26, -1.61, -1.45], ["Al", 10.27, -1.62, 1.44], ["Al", 13.17, -8.03, -7.36], ["Al", 10.24, 1.64, 1.46], ["Al", 13.14, -14.49, -1.39], ["Al", 13.15, -11.2, -1.47], ["Al", 13.15, -11.2, 1.46], ["Al", 13.17, -11.17, 4.39], ["Al", 13.16, -8.01, -4.45], ["Al", 13.15, -8.01, -1.49], ["Al", 13.14, -8.02, 1.48], ["Al", 13.15, -8.04, 4.4], ["Al", 13.15, -8.04, 7.36], ["Al", 13.17, -4.83, -7.31], ["Al", 13.15, -4.86, -4.4], ["Al", 13.14, -4.89, -1.46], ["Al", 13.13, -4.88, 1.48], ["Al", 13.13, -4.88, 4.37], ["Al", 13.17, -1.62, -4.33], ["Al", 13.15, -1.6, -1.47], ["Al", 16.11, -4.79, -7.3], ["Al", 16.06, -14.46, -1.42], ["Al", 16.06, -11.2, 1.49], ["Al", 1.47, -14.38, 1.46], ["Al", 16.09, -8.04, -1.49], ["Al", 1.46, -11.25, -1.47], ["Al", 1.47, -11.23, 1.46], ["Al", 1.47, -11.23, 4.42], ["Al", 16.09, -4.85, -4.43], ["Al", 1.45, -8.13, -1.47], ["Al", 1.44, -8.11, 1.46], ["Al", 4.39, -14.52, -7.31], ["Al", 1.43, -4.84, -1.46], ["Al", 1.46, -4.88, 1.42], ["Al", 1.48, -1.51, -1.44], ["Al", 4.42, -8.0, -10.24], ["Ti", 4.4, -14.43, -1.43], ["Ti", 4.42, -11.28, -4.42], ["Ti", 4.43, -8.05, -7.37], ["Ti", 4.32, -4.83, -4.4], ["Ti", 4.31, -4.87, -1.44], ["Ti", 4.4, -1.54, -1.42], ["Ti", 7.33, -11.2, 4.4], ["Ti", 7.3, -8.07, -4.43], ["Ti", 10.22, -14.5, -4.34], ["Ti", 7.33, -4.84, -4.37], ["Ti", 7.33, -4.86, 4.38], ["Ti", 7.3, -14.44, 1.49], ["Ti", 7.32, -1.59, 1.46], ["Ti", 10.28, -11.22, -1.48], ["Ti", 10.31, -1.61, -4.36], ["Ti", 13.09, -11.26, -4.38], ["Ti", 16.07, -11.32, -4.42], ["Ti", 13.18, -1.62, 1.39], ["Ti", 13.17, -1.63, 4.31], ["Ti", 13.16, 1.7, 1.48], ["Ti", 16.04, -11.24, -1.42], ["Ti", 16.09, -8.04, -4.44], ["Ti", 16.08, -4.92, -1.49], ["Ti", 16.06, -1.6, -4.36], ["Ti", 1.38, -4.82, -4.31], ["Ir", 14.61, -3.3, 5.83], ["Ir", 2.94, -19.22, -5.81], ["Ir", 2.91, -16.09, -5.82], ["Ir", 2.91, -16.04, -2.89], ["Ir", 2.91, -12.9, -5.88], ["Ir", 2.93, -12.82, -2.92], ["Ir", 2.94, -12.78, 0.01], ["Ir", 2.94, -12.77, 2.94], ["Ir", 2.94, -9.66, -8.83], ["Ir", 2.95, -9.7, -5.9], ["Ir", 2.94, -9.71, -2.93], ["Ir", 2.93, -9.68, 0.0], ["Ir", 2.92, -9.66, 2.93], ["Ir", 2.93, -6.41, -8.76], ["Ir", 2.9, -6.49, -5.84], ["Ir", 2.91, -6.54, -2.94], ["Ir", 2.89, -6.54, -0.02], ["Ir", 2.91, -6.53, 2.9], ["Ir", 2.91, -3.13, -5.82], ["Ir", 2.91, -3.12, -2.92], ["Ir", 2.91, -3.2, -0.02], ["Ir", 2.94, 0.09, 0.04], ["Ir", 5.84, -16.07, -5.82], ["Ir", 5.84, -16.06, -2.89], ["Ir", 5.85, -12.92, -5.86], ["Ir", 5.88, -12.84, -2.91], ["Ir", 5.88, -12.78, 0.02], ["Ir", 5.87, -12.78, 2.94], ["Ir", 5.85, -9.71, -8.81], ["Ir", 5.86, -9.7, -5.9], ["Ir", 5.87, -9.67, -2.94], ["Ir", 5.86, -9.64, 0.0], ["Ir", 5.85, -9.62, 2.92], ["Ir", 5.84, -9.62, 5.87], ["Ir", 5.86, -6.37, -8.77], ["Ir", 5.84, -6.43, -5.85], ["Ir", 5.83, -6.47, -2.94], ["Ir", 5.83, -6.5, -0.01], ["Ir", 5.84, -6.49, 2.91], ["Ir", 5.85, -3.2, -5.81], ["Ir", 5.83, -3.22, -2.9], ["Ir", 5.82, -3.25, -0.01], ["Ir", 5.85, -3.28, 2.89], ["Ir", 5.86, 0.07, 0.02], ["Ir", 8.76, -16.09, -2.88], ["Ir", 8.77, -12.9, -5.84], ["Ir", 8.78, -12.86, -2.91], ["Ir", 8.8, -12.83, 0.02], ["Ir", 8.8, -12.82, 2.93], ["Ir", 8.78, -9.66, -5.89], ["Ir", 8.79, -9.62, -2.95], ["Ir", 8.79, -9.61, -0.01], ["Ir", 8.78, -9.6, 2.92], ["Ir", 8.78, -9.63, 5.87], ["Ir", 8.77, -6.39, -8.78], ["Ir", 8.76, -6.44, -5.87], ["Ir", 8.75, -6.47, -2.94], ["Ir", 8.76, -6.46, -0.01], ["Ir", 8.77, -6.48, 2.92], ["Ir", 8.77, -3.23, -5.82], ["Ir", 8.76, -3.24, -2.91], ["Ir", 8.77, -3.25, -0.01], ["Ir", 8.78, -3.24, 2.91], ["Ir", 8.81, 0.04, -0.01], ["Ir", 11.7, -16.11, -2.89], ["Ir", 11.69, -12.94, -5.84], ["Ir", 11.71, -12.92, -2.89], ["Ir", 11.72, -12.83, 0.02], ["Ir", 11.72, -12.79, 2.94], ["Ir", 11.7, -9.6, -5.88], ["Ir", 11.7, -9.56, -2.95], ["Ir", 11.71, -9.57, -0.01], ["Ir", 11.7, -9.59, 2.92], ["Ir", 11.69, -9.6, 5.86], ["Ir", 11.72, -6.41, -8.8], ["Ir", 11.69, -6.43, -5.89], ["Ir", 11.68, -6.45, -2.94], ["Ir", 11.68, -6.46, 0.0], ["Ir", 11.67, -6.47, 2.94], ["Ir", 11.67, -6.5, 5.87], ["Ir", 11.69, -3.28, -5.83], ["Ir", 11.7, -3.3, -2.91], ["Ir", 11.7, -3.29, -0.01], ["Ir", 11.69, -3.28, 2.92], ["Ir", 11.72, 0.07, 0.0], ["Ir", 11.72, 0.05, 2.9], ["Ir", 14.61, -16.05, -2.88], ["Ir", 14.6, -12.89, -2.89], ["Ir", 14.59, -12.84, 0.03], ["Ir", 14.62, -12.78, 2.95], ["Ir", 14.62, -9.67, -5.87], ["Ir", 14.61, -9.61, -2.96], ["Ir", 14.61, -9.58, -0.01], ["Ir", 14.62, -9.58, 2.93], ["Ir", 14.63, -9.57, 5.86], ["Ir", 14.63, -6.42, -5.9], ["Ir", 14.61, -6.46, -2.96], ["Ir", 14.61, -6.49, 0.0], ["Ir", 14.61, -6.48, 2.93], ["Ir", 14.61, -6.48, 5.86], ["Ir", 14.61, -3.24, -5.82], ["Ir", 14.62, -3.29, -2.9], ["Ir", 14.62, -3.35, 0.0], ["Ir", 14.61, -3.32, 2.91], ["Ir", 14.64, 0.14, 0.01], ["Ir", 14.63, 0.07, 2.91]]}, "notes_on_the_results": {"doubts": ["A cell changed its shape by 7%, which a film's surroundings might not allow."]}, "run_times": ["relaxations with the learned potential PET-MAD, and not DFT, 4 runs (212 atoms): 27 to 37 s each on 4 vCPUs (AMD EPYC).", "PBEsol relaxation, in VASP, 6 runs (212 atoms): 726 to 7,710 s each on 32 vCPUs (AMD EPYC, Intel Xeon).", "r²SCAN single point with optical matrix elements, in VASP, 6 runs (212 atoms): 1,702 to 4,229 s each on 32 vCPUs (AMD EPYC, Intel Xeon).", "PBEsol single point with optical matrix elements, in VASP, 6 runs (212 atoms): 1,143 to 2,672 s each on 32 vCPUs (AMD EPYC, Intel Xeon).", "LDA single point with optical matrix elements, in VASP, 6 runs (212 atoms): 776 to 3,325 s each on 32 vCPUs (AMD EPYC, Intel Xeon)."]}